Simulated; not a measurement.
{"property": "core-level binding energies and their shifts (XPS)", "surface": "bare C54-TiSi₂(001)", "species": "AlHMe2 (hydridodimethylaluminium), after a reaction on the surface. It is split into C2H6Al (bonded to the surface's Si and Ti) and H (bonded to the surface's Si and Ti). Within the adsorbate 1 Al–H bond opened.", "structure_from": "r²SCAN+rVV10 in our DFT code relaxed it, after a search with a learned potential. That search was for the whole adsorbate and met this product on the way, so other products may lie lower, and the barrier to it wasn't calculated. In that functional it lies at -2.34 eV from the clean slab and the free adsorbate.", "series": ["Core levels of the products of the adsorption of compounds of Al on bare C54-TiSi₂(001), changing the ligands", "Core levels of the products of the adsorption of AlHMe2 on bare silicides and aluminides, changing the compound"], "slab": "The slab was cut from the bulk crystal, with 4 atomic layers. The lowest 2 are held at the bulk's places. Here its cell has 32 Ti, 64 Si, Al, 7 H and 2 C in all, on 1.57 nm², which makes 0.64 of the added species per nm². This four-layer slab takes a slight (2×1) distortion, which is calculated and not a measured one. The clean face is metastable, as a rearranged form of a slab of 96 atoms lies about 1.1 eV lower in r²SCAN+rVV10.", "definition": "A binding energy is the energy that takes one electron out of that atom's core shell, with the other electrons relaxed and the nuclei held, as in the main line of an X-ray photoelectron spectrum (XPS). It counts from the Fermi level. For a shift from a gas, the clean face's work function is added. A shift is this line less the other, so that a positive one is a higher binding energy. Its initial-state part is the change in the depth of the shell's Kohn–Sham level without a hole, and its final-state part is the rest, which is negative where the hole is better screened. Satellites, multiplets and vibrations are left out.", "method": "Plane-wave PAW DFT in VASP 6.6.1, in r²SCAN, RPBE and PBEsol, all on that one structure, with a cutoff of 450 eV, real-space projectors, Gaussian smearing of 0.15 eV, a Γ-centred 3×3 mesh, and the Coulomb kernel cut off across the vacuum. The PAW files are Ti_sv, Si_GW, Al_GW, H and C. Each energy is the difference of two self-consistent total energies, with and without the hole (ΔSCF). The hole is spherical and has no spin, and the rest of the core is frozen. The runs have no spin. The electron goes to the Fermi level. Our own classical correction, for a charge and its mirror image with the calculated dipole, takes out the repulsion of the hole's periodic images. Charges are Bader's, from critic2, and count the hole's own. They're only a rough guide to a shift, since a hole makes its atom's basin swell, and the border between two atoms of one element moves easily. So a species' gain of Bader electrons overstates what the hole draws from the slab, most of all where its atom is bonded to the surface. A bond here is a distance within about 0.4 Å of the sum of two covalent radii. For H that is 0.3 Å, so a line's fragment may be named without an H that bridges to the surface.", "scale": "The calculation gives only differences, so each functional is made to match one measured line of each element, which no shift depends on: Al 2p3/2 at 72.7 eV from the Fermi level in aluminium (as given by Preobrajenski et al., 2021); C 1s at 290.84 eV in CH4 gas (as given by Wang and Chong, 2025); Ti 2p3/2 at 453.8 eV from the Fermi level in titanium (as given by the X-Ray Data Booklet); Si 2p3/2 at 107.1 eV in SiH4 gas (our estimate from the 107.3 eV that Ozaki et al., 2016 give for Si 2p, which we take for the doublet's centre).", "known_errors": "Our lab check was on faces of metals, clean and with atoms or small molecules. r²SCAN missed 19 measured shifts of the substrate's own top atoms by 0.07 eV on average, or 20% of their mean size (RPBE by 0.06 eV and PBEsol by 0.06 eV), and by 0.1 at most, and had the right sign in 15 of the 15 of 0.2 eV or more. It missed 34 binding energies by 0.20 eV on average, or 0.05% (RPBE by 0.26 eV and PBEsol by 0.27 eV), and by 0.7 at most. In a change of those from one species or surface to another it missed by 0.29 eV, or 23% of the changes' mean size. That met our own marks. It had no case like this one, with such a species on this sort of substrate, so these values' errors may be larger. The scale of Al and Ti is set in a metallic crystal, and carries over to other materials less well. On such scales r²SCAN's binding energies of gases were off from measurements by -0.1 to +0.1 eV for Sn, -1.2 to -0.3 eV for Ti, -1.1 to -0.3 eV for Cr, +0.3 to +0.4 eV for Fe and +0.2 to +0.9 eV for Co (at most 0.3%), and no other element was tested. A distance between such a line and another element's has that error too, and shifts between like compounds should be surer. On the molecules by which we chose the PAW files, r²SCAN's shifts differed on average from those of all-electron PySCF, whose whole core relaxes, by 0.15 eV for Al (6%; 6 molecules; 0.09 eV in the final-state part alone), 0.05 eV for C (1%; 10 molecules; 0.03 eV in the final-state part alone), 0.09 eV for Ti (3%; 3 molecules; 0.10 eV in the final-state part alone) and 0.18 eV for Si (7%; 6 molecules; 0.11 eV in the final-state part alone). In tests on Al, Cu or Ru, a line moved by 0.02 eV on average and 0.07 at most with the holes twice as far apart, at the same coverage (6 holes, in PBEsol); by 0.01 eV on average and 0.02 at most with a finer k-mesh (6 holes, in PBEsol); by 0.04 eV on average and 0.14 at most with a cutoff of 600 eV and exact projectors (6 holes, in r²SCAN). At the top of a tall species the holes' distance moved one by 0.11 eV. No thicker slab of a metal was tested. No shift of a surface species from a free molecule was checked against measurements, and such a one also has the error of the face's vacuum level. The lines are for this coverage, and include the field of the species in the other cells. In three PBEsol tests outside metals, a quarter of the coverage moved a line by 0.14 to 0.37 eV, or 14 to 27% of the species' change to the vacuum level. A line also depends on its structure: bonds 0.02 Å shorter moved one molecule's Hf 4f by 0.22 eV.", "not_calculated": "The lines of 1 further sort of atom in or beside the species.", "substrate": {"about": "Its own lines are of a hole in a supercell of 108 atoms of the bulk crystal, at the slab's calculated lattice. The scales' crystals have lattices of their own, so even a pure metal's line can differ a little from the one that sets its scale.", "binding_energy_eV": {"Ti 2p3/2": {"r²SCAN": 453.35, "RPBE": 453.39, "PBEsol": 453.36}, "Si 2p3/2": {"r²SCAN": 98.97, "RPBE": 99.08, "PBEsol": 99.16}}, "clean_face's_work_function_eV": {"r²SCAN": 3.76, "RPBE": 3.66, "PBEsol": 3.84}, "work_function_with_the_species_in_r²SCAN_eV": 3.59}, "lines": [{"line": "Al 2p3/2", "atom": "Al1", "which_is": "Al in C2H6Al, bonded to 2 C, and to 2 Si and 2 Ti of the surface", "atoms_like_it_with_itself": 1, "bond_lengths_ang": {"C": [1.99, 2.0], "surface Si": [2.44, 2.47], "surface Ti": [2.95, 2.97]}, "height_over_the_clean_face's_outermost_heavy_atom_ang": 1.8, "binding_energy_eV": {"r²SCAN": 72.61, "RPBE": 72.63, "PBEsol": 72.62}, "shifts": [{"from": "free AlHMe2's Al bonded to H and 2 C", "eV": {"r²SCAN": -3.43, "RPBE": -3.46, "PBEsol": -3.31}, "initial-state_part_in_r²SCAN_eV": -0.04, "final-state_part_in_r²SCAN_eV": -3.39}], "in_r²SCAN": {"bader_charge_without_and_with_the_hole_e": [2.1, 1.04], "species'_gain_of_bader_electrons_with_the_hole": 1.73, "correction_for_the_hole's_images_already_included_eV": 0.0}}, {"line": "C 1s", "atom": "C2", "which_is": "C in C2H6Al, bonded to 3 H and Al, and to Ti of the surface", "atoms_like_it_with_itself": 1, "bond_lengths_ang": {"H": [1.09, 1.09, 1.11], "Al": [2.0], "surface Ti": [2.72]}, "height_over_the_clean_face's_outermost_heavy_atom_ang": 2.7, "binding_energy_eV": {"r²SCAN": 284.31, "RPBE": 284.29, "PBEsol": 284.32}, "shifts": [{"from": "free AlHMe2's C bonded to 3 H and Al", "eV": {"r²SCAN": -1.59, "RPBE": -1.7, "PBEsol": -1.58}, "initial-state_part_in_r²SCAN_eV": 1.0, "final-state_part_in_r²SCAN_eV": -2.59}], "in_r²SCAN": {"bader_charge_without_and_with_the_hole_e": [-0.7, -1.37], "species'_gain_of_bader_electrons_with_the_hole": 0.43, "correction_for_the_hole's_images_already_included_eV": -0.03}}, {"line": "C 1s", "atom": "C3", "which_is": "C in C2H6Al, bonded to 3 H and Al", "atoms_like_it_with_itself": 1, "bond_lengths_ang": {"H": [1.09, 1.09, 1.11], "Al": [1.99]}, "height_over_the_clean_face's_outermost_heavy_atom_ang": 2.8, "binding_energy_eV": {"r²SCAN": 284.15, "RPBE": 284.13, "PBEsol": 284.17}, "shifts": [{"from": "free AlHMe2's C bonded to 3 H and Al", "eV": {"r²SCAN": -1.74, "RPBE": -1.85, "PBEsol": -1.74}, "initial-state_part_in_r²SCAN_eV": 0.79, "final-state_part_in_r²SCAN_eV": -2.53}], "in_r²SCAN": {"bader_charge_without_and_with_the_hole_e": [-0.73, -1.36], "species'_gain_of_bader_electrons_with_the_hole": 0.43, "correction_for_the_hole's_images_already_included_eV": -0.03}}, {"line": "Ti 2p3/2", "atom": "Ti4", "which_is": "surface Ti bonded to H and 8 Si, and to C and Al of the species", "atoms_like_it_with_itself": 1, "bond_lengths_ang": {"H": [2.19], "Si": "2.53 to 2.96", "species C": [2.72], "species Al": [2.97]}, "height_over_the_clean_face's_outermost_heavy_atom_ang": 0.0, "binding_energy_eV": {"r²SCAN": 453.95, "RPBE": 453.95, "PBEsol": 453.92}, "shifts": [{"from": "the substrate's own line", "eV": {"r²SCAN": 0.6, "RPBE": 0.55, "PBEsol": 0.56}, "initial-state_part_in_r²SCAN_eV": 1.03, "final-state_part_in_r²SCAN_eV": -0.43}], "in_r²SCAN": {"bader_charge_without_and_with_the_hole_e": [1.26, 0.86], "correction_for_the_hole's_images_already_included_eV": 0.0}}, {"line": "Si 2p3/2", "atom": "Si5", "which_is": "surface Si bonded to H, Si and 4 Ti, and to Al of the species", "atoms_like_it_with_itself": 1, "bond_lengths_ang": {"H": [1.67], "Si": [2.52], "Ti": [2.56, 2.59, 2.78, 2.96], "species Al": [2.47]}, "height_over_the_clean_face's_outermost_heavy_atom_ang": 0.1, "binding_energy_eV": {"r²SCAN": 99.24, "RPBE": 99.33, "PBEsol": 99.41}, "shifts": [{"from": "the substrate's own line", "eV": {"r²SCAN": 0.26, "RPBE": 0.25, "PBEsol": 0.25}, "initial-state_part_in_r²SCAN_eV": 0.21, "final-state_part_in_r²SCAN_eV": 0.05}], "in_r²SCAN": {"bader_charge_without_and_with_the_hole_e": [-0.44, -0.99], "correction_for_the_hole's_images_already_included_eV": 0.0}}, {"line": "Ti 2p3/2", "atom": "Ti6", "which_is": "surface Ti bonded to H and 8 Si", "atoms_like_it_with_itself": 1, "bond_lengths_ang": {"H": [1.92], "Si": "2.50 to 2.82"}, "height_over_the_clean_face's_outermost_heavy_atom_ang": -0.1, "binding_energy_eV": {"r²SCAN": 453.7, "RPBE": 453.72, "PBEsol": 453.68}, "shifts": [{"from": "the substrate's own line", "eV": {"r²SCAN": 0.34, "RPBE": 0.32, "PBEsol": 0.32}, "initial-state_part_in_r²SCAN_eV": 0.67, "final-state_part_in_r²SCAN_eV": -0.33}], "in_r²SCAN": {"bader_charge_without_and_with_the_hole_e": [1.25, 0.84], "correction_for_the_hole's_images_already_included_eV": 0.0}}, {"line": "Ti 2p3/2", "atom": "Ti7", "which_is": "surface Ti bonded to 8 Si, and to Al of the species", "atoms_like_it_with_itself": 1, "bond_lengths_ang": {"Si": "2.53 to 2.95", "species Al": [2.95]}, "height_over_the_clean_face's_outermost_heavy_atom_ang": 0.0, "binding_energy_eV": {"r²SCAN": 453.95, "RPBE": 453.94, "PBEsol": 453.92}, "shifts": [{"from": "the substrate's own line", "eV": {"r²SCAN": 0.6, "RPBE": 0.55, "PBEsol": 0.56}, "initial-state_part_in_r²SCAN_eV": 0.98, "final-state_part_in_r²SCAN_eV": -0.38}], "in_r²SCAN": {"bader_charge_without_and_with_the_hole_e": [1.27, 0.87], "correction_for_the_hole's_images_already_included_eV": 0.0}}], "agreement_of_the_functionals": {"shifts_whose_sign_they_agree_on": 7, "shifts_whose_sign_they_disagree_on": 0, "their_mean_span": "0.07 eV, or 6% of the shifts' mean size"}, "clean_face's_top_atoms'_binding_energies_in_r²SCAN_eV": ["Si bonded to 2 Si and 4 Ti, 0.1 Å deep: 99.04", "Ti bonded to 8 Si, 0.1 Å deep: 453.74", "Ti bonded to 10 Si, 2.2 Å deep: 453.35", "Ti bonded to 10 Si, 2.1 Å deep: 453.68", "Si bonded to 2 Si and 5 Ti, 2.2 Å deep: 99.11"], "structure": {"about": "In Å, with z along the outward normal. The atoms with lines are numbered, and the rest of the species and the slab's nearest atoms follow.", "cell_ang": [[12.547, 0.0, 0.0], [-1.763, 12.492, 0.0], [0.0, 0.0, 20.0]], "atoms": ["Al1 0.00 0.00 0.00", "C2 0.39 1.77 0.85", "C3 -0.48 -1.65 1.00", "Ti4 0.42 2.31 -1.82", "Si5 -1.72 0.26 -1.75", "Ti6 -4.24 0.84 -1.92", "Ti7 -0.55 -2.26 -1.82", "H -0.62 -2.61 0.45", "H -1.41 -1.51 1.56", "H 0.32 -1.88 1.71", "H 1.31 1.68 1.44", "H 0.51 2.74 0.32", "H -0.44 1.97 1.54", "H -2.83 0.76 -0.61", "Si 1.62 -0.40 -1.78", "Si -4.58 2.17 -4.01", "Si -3.25 -1.73 -1.91", "Si -0.99 -1.00 -3.97", "Si 0.86 0.99 -3.93", "Ti -1.87 1.57 -3.95", "Si -3.63 -0.54 -4.02", "Si -0.06 3.63 -4.00", "Si -0.06 -3.58 -4.01", "Si -0.38 4.78 -1.88", "Si 0.27 -4.73 -1.89", "Si -6.86 1.56 -1.92", "Si -5.03 3.52 -1.82", "Si -5.74 -1.52 -1.89", "Si -2.43 3.00 -1.95", "Si 3.18 1.64 -1.90", "Si -2.25 -4.54 -1.91", "Si 2.14 4.67 -1.89", "Si 2.35 -2.80 -1.88", "Ti -6.33 0.00 -3.95", "Ti 2.63 3.14 -3.95", "Ti -2.76 -3.12 -4.01", "Ti 1.74 -1.56 -4.02"]}, "run_times": ["the ground state of a slab in VASP, in PBEsol and then RPBE and then r²SCAN (106 atoms): 2,508 s on 16 vCPUs (AMD EPYC).", "a core hole of a slab in VASP, in PBEsol and then RPBE and then r²SCAN, 7 runs (106 atoms): 3,018 to 3,945 s each on 16 vCPUs (AMD EPYC, Intel Xeon)."]}